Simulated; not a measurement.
{"material": "amorphous SiO₂/largely crystalline HfO₂ with an oxide layer of 75% La and 25% Sm", "family": "dipole layers between amorphous silica and largely crystalline hafnia", "design": {"dopant": "La", "codopant": "Sm", "share": 25}, "added_cations_1e14_per_cm2": {"La": 5.44, "Sm": 1.81}, "method": "Learned potentials made this structure. NEP89 quenched the two films, and PET-MAD relaxed them, and then, with every mass set to 25 u, melted the middle of the stack at 5000 K, held it at 3200 K for 4.5 ps, cooled it to 1400 K in 9 ps and then to 100 K, and relaxed it. r²SCAN in our DFT code at 500 eV (PAW, Γ point, dipole correction) then relaxed it for up to 12 steps, towards 0.12 eV/Å. Atoms tagged 0 stayed where the potentials put them, and those tagged 2 moved as one body. The undoped stacks' and crystalline oxides' values were calculated beforehand in our DFT code, with the same PAW files. A threshold shift is the vacuum step of a blank, which is the same stack with a layer of HfO₂, less this stack's. The learned potential is poor for open 4f shells, so it melted Y in place of Sm, and only the DFT relaxation tells the two apart. There Sm is trivalent, with its 4f electrons held in the core, so their levels are left out of the gap.", "check_against_measurements": "This method missed its check: for six elements, differences between mean shifts were 0.32 V off, where 0.25 was allowed and predicting no change gives 0.44. That supports a large change's direction, and not its size. The other quantities are unchecked. No measured shift was compared for Sm.", "limits": "There is no silicon channel, gate metal or fixed charge, and the layer was put at the interface by hand. The potentials have no explicit long-range electrostatics. PET-MAD's energies favour large dipoles more than r²SCAN's do, so it probably exaggerates differences between layers. The slab's free faces can set its gap. The melt's height is fixed by an assumed volume for each oxide, which the added thickness mostly repeats.", "note": "This is one small glass. Its step scatters from glass to glass by 0.6 to 1.2 V, depending on the layer, so only the mean of many is a prediction. A state's shares are as our DFT code divides it among the atoms, and another division would give other shares.", "caution": "Some of these results are doubtful; see the notes after them.", "zero_of_the_shifts": "The blank only adds HfO₂ to HfO₂, which should shift nothing, yet its vacuum step lies 0.26 ± 0.05 V from that of the stack with no layer, for an unknown cause. So the zero of these shifts is unsure by about that much, and those from the blank were mostly more negative than the measured ones.", "threshold_shift_of_all_cells_V": {"mean": -0.629, "standard_error": 0.072, "cells": 127, "mean_from_the_stack_with_no_layer": -0.373}, "r2SCAN": {"vacuum_step_hafnia_less_silica_eV": -1.601, "slab_gap_eV": 3.944, "highest_filled_state_shares": {"O": 0.94, "Si": 0.03, "Hf": 0.01, "La": 0.02, "Sm": 0.02}, "lowest_empty_state_shares": {"O": 0.48, "Si": 0.0, "Hf": 0.47, "La": 0.04, "Sm": 0.0}, "threshold_shift_V": -0.239, "largest_force_left_eV_per_angstrom": 0.078, "dopants": {"La": {"effective_coordination_number": 5.05, "oxygen_bond_angstrom": 2.412, "share_of_its_oxygens_on_Si": 0.44, "share_of_its_oxygens_on_Hf": 0.7}, "Sm": {"effective_coordination_number": 5.92, "oxygen_bond_angstrom": 2.33, "share_of_its_oxygens_on_Si": 0.54, "share_of_its_oxygens_on_Hf": 0.62}}, "Si_O_Si_bridges": 39, "oxygens_on_one_Si": 18, "O_O_bonds": 0}, "structure_from_the_learned_potentials": {"cell_angstrom": [10.5, 10.5, 30.0], "elements": "O Si O Si O O Si Si O Si O Si O O O O Si O O O O Si Si O O O Si O O O O O Si O O O O Si O O O O Si O O Si Si Si O O O Si O O Si O O O O O O Si Si O O O O O Si Si Si Si O Hf O O Hf O O O Hf Hf O O O Hf O Hf O Hf O O Hf O O O O Hf O O O O O Hf Hf O O Hf Hf O O Hf Hf O Hf O O Hf O O O O O O O O Hf O Hf O Hf O O O O O O Hf O O O Hf Hf Hf O O La La La O Sm Sm O O O La O O O O O La La O", "tags": "00111000011111000101011110011001010101110110101111110011011000000000001111222222211212111121222212111111212122222222212111122221112212121111211111111111111111111111", "positions_angstrom": [[10.264, 2.8, 5.659], [2.263, 7.018, 7.203], [1.458, 5.96, 11.155], [0.752, 8.952, 15.595], [3.727, 7.24, 11.102], [3.798, 2.827, 8.448], [10.419, 5.594, 7.699], [8.931, 3.667, 6.168], [3.517, 6.931, 6.2], [3.176, 8.737, 11.356], [5.799, 0.929, 10.901], [3.548, 3.422, 9.915], [8.028, 4.543, 12.246], [3.906, 9.753, 10.316], [2.628, 7.058, 8.784], [5.298, 7.05, 8.024], [6.586, 6.3, 8.616], [5.989, 2.089, 13.158], [7.691, 7.498, 8.681], [8.956, 6.644, 10.868], [1.378, 5.684, 7.02], [10.143, 3.66, 18.476], [6.842, 8.507, 12.302], [9.092, 2.48, 10.141], [1.544, 7.778, 14.741], [4.754, 1.205, 6.507], [3.985, 2.627, 6.844], [3.501, 4.986, 9.741], [9.513, 2.916, 14.41], [5.816, 10.239, 8.477], [1.142, 0.468, 6.289], [1.595, 2.505, 15.491], [9.658, 3.0, 8.729], [9.863, 9.523, 15.052], [2.437, 2.69, 6.295], [1.044, 2.478, 12.877], [10.167, 6.987, 8.475], [7.597, 5.829, 11.394], [2.178, 2.763, 10.488], [4.713, 3.186, 11.02], [7.506, 3.908, 5.381], [1.555, 8.675, 11.019], [5.476, 10.081, 10.066], [3.308, 9.922, 7.599], [8.791, 2.673, 18.285], [5.055, 7.336, 6.437], [0.615, 9.738, 10.216], [9.099, 7.588, 9.526], [6.631, 5.612, 10.094], [6.05, 8.867, 13.678], [9.626, 9.042, 10.09], [0.642, 3.166, 14.317], [1.452, 8.335, 6.695], [1.031, 9.946, 8.696], [2.716, 6.291, 10.223], [0.856, 0.587, 11.134], [5.306, 8.948, 6.213], [0.794, 4.815, 14.298], [6.836, 6.881, 12.357], [5.923, 6.235, 5.571], [10.247, 4.506, 8.881], [1.723, 9.815, 7.274], [6.281, 4.722, 6.143], [6.855, 5.044, 7.632], [4.933, 3.802, 6.215], [8.547, 2.899, 7.55], [9.44, 5.187, 6.478], [0.447, 2.175, 8.144], [0.943, 2.064, 6.574], [4.836, 10.209, 7.172], [4.948, 1.883, 11.961], [1.89, 1.748, 11.705], [2.971, 2.444, 18.597], [8.087, 8.601, 14.747], [0.56, 6.402, 24.555], [0.554, 8.844, 24.617], [9.309, 2.456, 24.194], [2.305, 6.451, 22.596], [4.055, 6.401, 24.554], [2.306, 1.204, 22.612], [2.305, 7.697, 24.186], [2.43, 1.323, 16.855], [7.157, 4.623, 17.124], [9.306, 9.176, 22.804], [7.537, 7.833, 20.85], [5.808, 2.456, 24.194], [4.02, 5.135, 20.888], [5.968, 1.299, 20.444], [9.295, 10.271, 18.839], [2.257, 6.574, 20.479], [5.803, 6.455, 22.596], [1.913, 0.112, 18.561], [0.558, 5.039, 23.078], [2.306, 3.922, 22.797], [7.557, 8.844, 24.619], [0.557, 3.601, 24.613], [7.496, 2.607, 20.657], [9.306, 7.7, 24.187], [6.211, 0.092, 18.772], [4.123, 7.792, 20.54], [7.504, 10.471, 20.926], [0.529, 7.839, 20.65], [3.991, 0.545, 20.644], [9.394, 6.485, 20.536], [4.056, 10.29, 23.095], [0.663, 0.128, 20.845], [9.309, 6.452, 22.6], [3.997, 4.204, 18.901], [7.558, 10.292, 23.097], [5.808, 3.926, 22.799], [7.558, 1.159, 24.572], [2.307, 2.454, 24.195], [0.556, 10.291, 23.095], [9.31, 3.922, 22.795], [7.56, 5.038, 23.076], [0.56, 1.157, 24.571], [4.054, 8.842, 24.615], [7.684, 9.091, 19.305], [4.058, 1.156, 24.57], [2.215, 7.821, 18.786], [4.185, 4.961, 17.047], [7.504, 5.3, 20.911], [0.193, 4.354, 17.136], [5.808, 9.18, 22.807], [7.56, 3.601, 24.609], [5.807, 1.208, 22.612], [5.806, 7.698, 24.186], [7.134, 9.963, 16.008], [5.834, 6.332, 17.103], [3.304, 9.128, 12.878], [4.056, 5.038, 23.078], [2.305, 9.177, 22.804], [9.195, 7.725, 18.9], [9.307, 1.203, 22.614], [0.592, 5.376, 21.035], [7.555, 6.404, 24.55], [5.631, 2.769, 18.986], [2.134, 1.339, 20.227], [4.269, 0.747, 16.514], [6.177, 7.816, 18.592], [4.056, 3.599, 24.611], [7.362, 4.047, 19.202], [0.417, 8.961, 18.975], [5.827, 6.739, 20.574], [6.364, 8.948, 10.818], [5.75, 5.407, 19.039], [8.296, 2.301, 12.213], [4.096, 9.144, 18.609], [6.602, 1.333, 16.775], [0.514, 2.7, 19.536], [0.573, 6.655, 12.988], [9.296, 1.382, 20.338], [4.222, 7.627, 16.643], [0.493, 8.229, 17.033], [9.313, 4.878, 19.229], [2.025, 6.179, 16.799], [3.396, 1.349, 12.292], [7.137, 7.003, 15.774], [9.296, 6.916, 14.257], [2.288, 5.249, 18.931], [1.873, 10.141, 15.841], [8.81, 5.068, 15.422], [4.149, 9.266, 14.852], [8.273, 9.124, 12.756]]}, "structure_after_r2SCAN": {"cell_angstrom": [10.5, 10.5, 30.0], "elements": "O Si O Si O O Si Si O Si O Si O O O O Si O O O O Si Si O O O Si O O O O O Si O O O O Si O O O O Si O O Si Si Si O O O Si O O Si O O O O O O Si Si O O O O O Si Si Si Si O Hf O O Hf O O O Hf Hf O O O Hf O Hf O Hf O O Hf O O O O Hf O O O O O Hf Hf O O Hf Hf O O Hf Hf O Hf O O Hf O O O O O O O O Hf O Hf O Hf O O O O O O Hf O O O Hf Hf Hf O O La La La O Sm Sm O O O La O O O O O La La O", "tags": "00111000011111000101011110011001010101110110101111110011011000000000001111222222211212111121222212111111212122222222212111122221112212121111211111111111111111111111", "positions_angstrom": [[10.264, 2.8, 5.659], [2.263, 7.018, 7.203], [1.405, 5.816, 10.969], [0.491, 9.119, 15.186], [3.608, 7.221, 11.151], [3.798, 2.827, 8.448], [10.419, 5.594, 7.699], [8.931, 3.667, 6.168], [3.517, 6.931, 6.2], [3.045, 8.726, 11.254], [5.674, 0.752, 11.024], [3.608, 3.41, 9.924], [7.989, 4.563, 12.266], [3.759, 9.704, 10.166], [2.628, 7.058, 8.784], [5.298, 7.05, 8.024], [6.586, 6.3, 8.616], [5.904, 2.008, 13.251], [7.691, 7.498, 8.681], [8.924, 6.664, 10.865], [1.378, 5.684, 7.02], [9.68, 3.753, 17.997], [6.668, 8.479, 12.155], [9.09, 2.45, 10.123], [1.302, 7.942, 14.367], [4.754, 1.205, 6.507], [3.985, 2.627, 6.844], [3.646, 4.986, 9.778], [9.33, 2.97, 14.196], [5.816, 10.239, 8.477], [1.142, 0.468, 6.289], [1.371, 2.717, 15.294], [9.658, 3.0, 8.729], [9.654, 9.763, 14.596], [2.437, 2.69, 6.295], [0.864, 2.542, 12.721], [10.167, 6.987, 8.475], [7.553, 5.822, 11.382], [2.214, 2.779, 10.464], [4.771, 3.09, 11.015], [7.506, 3.908, 5.381], [1.41, 8.589, 10.961], [5.346, 10.016, 10.025], [3.308, 9.922, 7.599], [8.315, 2.77, 17.797], [5.055, 7.336, 6.437], [0.557, 9.748, 10.188], [9.087, 7.602, 9.497], [6.629, 5.586, 10.074], [5.865, 8.911, 13.485], [9.564, 9.072, 10.041], [0.431, 3.32, 14.11], [1.452, 8.335, 6.695], [1.031, 9.946, 8.696], [2.719, 6.227, 10.184], [0.867, 0.571, 11.103], [5.306, 8.948, 6.213], [0.598, 4.947, 14.027], [6.754, 6.857, 12.325], [5.923, 6.235, 5.571], [10.247, 4.506, 8.881], [1.723, 9.815, 7.274], [6.281, 4.722, 6.143], [6.855, 5.044, 7.632], [4.933, 3.802, 6.215], [8.547, 2.899, 7.55], [9.44, 5.187, 6.478], [0.447, 2.175, 8.144], [0.943, 2.064, 6.574], [4.836, 10.209, 7.172], [4.884, 1.819, 12.024], [1.834, 1.789, 11.672], [2.589, 2.506, 18.288], [7.876, 8.727, 14.56], [0.096, 6.493, 24.105], [0.09, 8.935, 24.166], [8.845, 2.547, 23.743], [1.841, 6.542, 22.146], [3.591, 6.492, 24.103], [1.842, 1.295, 22.162], [1.841, 7.788, 23.735], [2.139, 1.421, 16.535], [6.656, 4.639, 16.655], [8.842, 9.267, 22.353], [7.119, 7.938, 20.386], [5.344, 2.547, 23.744], [3.546, 5.189, 20.443], [5.499, 1.376, 19.981], [8.867, 10.34, 18.384], [1.792, 6.628, 20.021], [5.339, 6.546, 22.145], [1.513, 0.185, 18.179], [0.094, 5.13, 22.628], [1.842, 4.013, 22.346], [7.093, 8.935, 24.168], [0.093, 3.692, 24.162], [6.987, 2.716, 20.224], [8.842, 7.791, 23.736], [5.761, 0.184, 18.345], [3.676, 7.839, 20.132], [7.027, 10.55, 20.478], [0.06, 7.906, 20.21], [3.544, 0.572, 20.251], [8.939, 6.578, 20.074], [3.592, 10.382, 22.644], [0.226, 0.194, 20.429], [8.845, 6.543, 22.149], [3.543, 4.303, 18.464], [7.094, 10.383, 22.646], [5.344, 4.018, 22.349], [7.094, 1.25, 24.121], [1.843, 2.545, 23.744], [0.092, 10.382, 22.645], [8.846, 4.013, 22.344], [7.096, 5.129, 22.625], [0.096, 1.248, 24.121], [3.591, 8.933, 24.164], [7.24, 9.196, 18.813], [3.594, 1.247, 24.12], [1.764, 7.894, 18.38], [3.738, 5.015, 16.605], [7.036, 5.396, 20.466], [-0.313, 4.494, 16.673], [5.344, 9.271, 22.356], [7.096, 3.692, 24.159], [5.343, 1.299, 22.162], [5.342, 7.789, 23.735], [6.967, 10.094, 15.804], [5.388, 6.409, 16.684], [3.14, 9.325, 12.692], [3.592, 5.129, 22.627], [1.842, 9.268, 22.353], [8.755, 7.792, 18.424], [8.843, 1.294, 22.163], [0.131, 5.44, 20.585], [7.091, 6.495, 24.099], [5.187, 2.852, 18.51], [1.703, 1.404, 19.834], [3.977, 0.913, 16.158], [5.721, 7.9, 18.181], [3.592, 3.69, 24.16], [6.884, 4.134, 18.763], [-0.017, 9.039, 18.532], [5.417, 6.845, 20.131], [6.159, 8.77, 10.654], [5.297, 5.498, 18.605], [8.282, 2.214, 12.173], [3.642, 9.207, 18.262], [6.279, 1.568, 16.327], [0.092, 2.791, 19.002], [0.307, 6.79, 12.625], [8.853, 1.499, 19.877], [3.805, 7.687, 16.261], [0.108, 8.391, 16.591], [8.845, 4.93, 18.808], [1.591, 6.228, 16.285], [3.302, 1.434, 12.371], [6.785, 7.137, 15.504], [9.093, 7.06, 14.192], [1.827, 5.319, 18.46], [1.632, 10.271, 15.483], [8.331, 5.148, 14.994], [3.954, 9.411, 14.649], [8.077, 9.176, 12.529]]}, "notes_on_the_results": {"known_limit": "Where our DFT code holds a lanthanide's 4f shell in the core, it uses pslibrary's PAW files with an added f projector. That projector was set by agreement with VASP, so a repeat in VASP isn't wholly independent. "}, "run_times": ["melt and quench of 2 cells with the learned potential PET-MAD, 64 runs (164 atoms): 2,258 to 6,462 s each on 4 vCPUs (AMD EPYC, Intel Xeon).", "r²SCAN relaxation in our DFT code, 128 runs (164 atoms): 135 to 974 s each on 16 vCPUs (AMD EPYC, Intel Xeon).", "HSE06 single point in our DFT code, 4 runs (164 atoms): 419 to 680 s each on 16 vCPUs (AMD EPYC, Intel Xeon)."]}